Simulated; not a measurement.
{"material": "amorphous SiO₂/largely crystalline HfO₂ with an oxide layer of 75% Be and 25% Sc", "family": "dipole layers between amorphous silica and largely crystalline hafnia", "design": {"dopant": "Sc", "codopant": "Be", "share": 75}, "added_cations_1e14_per_cm2": {"Be": 5.44, "Sc": 1.81}, "method": "Learned potentials made this structure. NEP89 quenched the two films, and PET-MAD relaxed them, and then, with every mass set to 25 u, melted the middle of the stack at 5000 K, held it at 3200 K for 4.5 ps, cooled it to 1400 K in 9 ps and then to 100 K, and relaxed it. r²SCAN at 500 eV (PAW, Γ point, dipole correction) then relaxed it for up to 12 steps, towards 0.12 eV/Å. Atoms tagged 0 stayed where the potentials put them, and those tagged 2 moved as one body. The undoped stacks' and crystalline oxides' values were calculated beforehand in the DFT code, with the same PAW files. A threshold shift is the vacuum step of a blank, which is the same stack with a layer of HfO₂, less this stack's.", "check_against_measurements": "This method missed its check: for six elements, differences between mean shifts were 0.32 V off, where 0.25 was allowed and predicting no change gives 0.44. That supports a large change's direction, and not its size. The other quantities are unchecked. No measured shift was compared for Be. Measured with Sc alone, in other stacks: −0.05 V for a whole film of its oxide, with fixed charge taken out (Adachi et al., ECS Transactions 11(4), 157, 2007).", "limits": "There is no silicon channel, gate metal or fixed charge, and the layer was put at the interface by hand. The potentials have no explicit long-range electrostatics. PET-MAD's energies favour large dipoles more than r²SCAN's do, so it probably exaggerates differences between layers. The slab's free faces can set its gap. The melt's height is fixed by an assumed volume for each oxide, which the added thickness mostly repeats.", "note": "This is one small glass. Its step scatters from glass to glass by 0.6 to 1.2 V, depending on the layer, so only the mean of many is a prediction. A state's shares are as the DFT code divides it among the atoms, and another division would give other shares.", "zero_of_the_shifts": "The blank only adds HfO₂ to HfO₂, which should shift nothing, yet its vacuum step lies 0.26 ± 0.05 V from that of the stack with no layer, for an unknown cause. So the zero of these shifts is unsure by about that much, and those from the blank were mostly more negative than the measured ones.", "threshold_shift_of_all_cells_V": {"mean": 0.051, "standard_error": 0.065, "cells": 128, "mean_from_the_stack_with_no_layer": 0.316}, "r2SCAN": {"vacuum_step_hafnia_less_silica_eV": -2.227, "slab_gap_eV": 3.732, "highest_filled_state_shares": {"O": 0.94, "Si": 0.04, "Hf": 0.0, "Be": 0.02, "Sc": 0.0}, "lowest_empty_state_shares": {"O": 0.39, "Si": 0.0, "Hf": 0.61, "Be": 0.0, "Sc": 0.0}, "threshold_shift_V": 0.657, "largest_force_left_eV_per_angstrom": 0.069, "dopants": {"Be": {"effective_coordination_number": 3.24, "oxygen_bond_angstrom": 1.588, "share_of_its_oxygens_on_Si": 0.76, "share_of_its_oxygens_on_Hf": 0.29}, "Sc": {"effective_coordination_number": 5.3, "oxygen_bond_angstrom": 2.114, "share_of_its_oxygens_on_Si": 0.15, "share_of_its_oxygens_on_Hf": 0.85}}, "Si_O_Si_bridges": 39, "oxygens_on_one_Si": 18, "O_O_bonds": 0}, "structure_from_the_learned_potentials": {"cell_angstrom": [10.5, 10.5, 28.0], "elements": "O Si Si O O Si Si O O Si O O O O O O Si Si O O O O O Si O O O O O Si O O Si Si Si O O O O O Si O Si O O Si O Si O O O O O O Si Si Si O Si O Si O O O O O Si Si Si O O O O O O O Hf O O Hf Hf O Hf O Hf O O Hf O O O Hf O O Hf O Hf O O Hf O O O O Hf O O O Hf Hf O O O Hf O Hf O Hf O O O Hf O Hf O Hf O O O Hf O O Hf O O Hf O Hf O O O Hf O O O Be O O O O Sc Be O Be Sc O O Be Be O Be", "tags": "01110110100100100000110011110000010110001101001101000110001101001101100012212112121121211212222111121122221221122221211121122112121112212211212211111111111111111", "positions_angstrom": [[3.617, 1.126, 7.443], [0.41, 0.985, 11.918], [7.673, 2.971, 10.799], [8.142, 1.487, 10.3], [2.63, 7.328, 5.617], [8.342, 7.078, 12.497], [2.632, 3.187, 11.351], [6.095, 4.151, 5.854], [3.453, 0.536, 13.272], [1.507, 3.139, 6.239], [9.418, 0.23, 6.071], [1.853, 7.572, 10.166], [2.141, 4.634, 6.0], [0.182, 6.115, 6.063], [6.139, 3.037, 10.248], [10.441, 2.784, 5.907], [6.279, 2.517, 6.044], [1.749, 6.162, 6.393], [7.219, 9.412, 6.922], [8.988, 1.961, 7.993], [5.409, 9.388, 13.981], [8.246, 6.804, 10.885], [2.459, 2.173, 5.343], [8.832, 9.543, 7.023], [7.065, 4.407, 17.094], [4.407, 8.617, 11.079], [9.81, 1.682, 12.929], [1.426, 4.284, 16.868], [9.32, 8.074, 6.627], [2.61, 7.685, 8.712], [4.846, 8.746, 6.384], [6.202, 2.205, 7.643], [6.778, 5.261, 6.844], [3.819, 9.876, 14.254], [9.443, 6.507, 6.999], [0.078, 1.047, 10.282], [8.543, 4.206, 10.153], [1.699, 2.822, 7.834], [9.465, 6.393, 8.63], [7.808, 2.2, 5.592], [1.512, 6.245, 11.125], [5.591, 6.496, 11.135], [3.26, 8.761, 6.16], [0.052, 5.661, 10.841], [5.09, 1.649, 5.327], [9.194, 1.832, 6.369], [2.831, 2.153, 10.081], [7.053, 9.604, 13.744], [9.324, 9.931, 8.522], [9.617, 7.928, 12.882], [3.969, 6.852, 9.026], [2.619, 8.9, 7.638], [6.53, 4.688, 8.344], [3.202, 8.402, 13.912], [0.593, 4.991, 15.516], [3.077, 2.262, 8.47], [6.088, 8.315, 7.29], [6.265, 6.781, 6.799], [9.14, 5.728, 10.083], [2.351, 4.788, 11.06], [3.602, 1.123, 5.813], [7.058, 8.165, 12.836], [8.343, 5.433, 6.5], [1.749, 6.509, 8.0], [1.609, 2.164, 12.216], [1.531, 7.045, 12.551], [5.746, 3.326, 8.721], [9.289, 0.944, 9.274], [5.074, 7.544, 10.017], [5.972, 8.356, 8.922], [3.092, 10.142, 5.31], [4.138, 3.494, 8.571], [1.448, 7.925, 17.06], [0.279, 7.894, 20.667], [0.328, 9.646, 22.621], [9.098, 8.107, 17.523], [1.694, 9.644, 21.147], [6.599, 0.854, 16.916], [0.288, 3.867, 14.456], [6.942, 2.637, 21.165], [0.208, 7.738, 18.583], [5.531, 0.892, 20.677], [4.251, 4.292, 14.332], [6.092, 4.146, 14.215], [9.534, 4.388, 22.257], [0.751, 9.982, 12.314], [8.386, 9.642, 22.687], [0.145, 4.438, 18.555], [4.261, 2.473, 18.127], [8.054, 4.387, 20.878], [8.549, 2.362, 14.902], [6.942, 6.138, 21.165], [3.129, 9.642, 22.681], [8.388, 6.141, 22.687], [1.693, 2.643, 21.144], [4.262, 5.969, 18.662], [5.295, 7.784, 18.528], [4.139, 9.812, 18.664], [3.639, 10.318, 15.791], [6.946, 9.639, 21.16], [1.149, 9.657, 18.972], [6.714, 9.599, 18.962], [5.572, 2.637, 22.637], [5.527, 4.387, 20.679], [1.692, 6.144, 21.146], [2.808, 7.894, 20.863], [4.079, 4.506, 16.499], [8.057, 7.889, 20.873], [9.532, 7.89, 22.257], [5.48, 4.326, 18.382], [6.72, 6.117, 19.03], [5.528, 7.883, 20.678], [8.387, 2.637, 22.69], [9.535, 0.891, 22.256], [5.573, 6.136, 22.637], [2.688, 9.508, 17.311], [0.277, 4.393, 20.665], [5.511, 0.891, 18.594], [3.047, 2.624, 14.911], [7.843, 9.367, 15.11], [0.33, 2.643, 22.622], [4.953, 7.634, 12.704], [6.639, 2.616, 19.052], [4.276, 4.391, 22.259], [5.572, 9.64, 22.628], [2.746, 2.707, 16.845], [1.46, 2.767, 19.011], [2.811, 0.892, 20.861], [9.825, 5.464, 16.454], [4.276, 7.89, 22.259], [3.934, 7.865, 17.036], [9.185, 0.403, 17.51], [0.225, 1.099, 18.521], [2.807, 4.396, 20.863], [0.328, 6.141, 22.623], [7.756, 9.571, 17.039], [0.282, 0.897, 20.665], [4.277, 0.89, 22.257], [1.679, 0.963, 17.119], [9.539, 2.854, 18.071], [8.059, 0.89, 20.87], [8.045, 6.216, 17.423], [3.13, 2.643, 22.673], [3.13, 6.144, 22.678], [7.378, 0.454, 13.043], [8.177, 1.729, 13.31], [6.654, 7.694, 17.03], [7.686, 3.092, 12.418], [1.495, 6.101, 18.937], [1.778, 6.043, 15.12], [2.84, 6.218, 17.177], [7.314, 4.375, 13.327], [9.397, 6.006, 18.93], [2.453, 6.912, 13.859], [7.982, 2.416, 16.773], [3.9, 6.09, 13.548], [8.004, 5.733, 13.29], [9.878, 2.704, 14.148], [0.475, 8.49, 12.545], [3.732, 3.2, 12.567], [2.985, 1.944, 13.41]]}, "structure_after_r2SCAN": {"cell_angstrom": [10.5, 10.5, 28.0], "elements": "O Si Si O O Si Si O O Si O O O O O O Si Si O O O O O Si O O O O O Si O O Si Si Si O O O O O Si O Si O O Si O Si O O O O O O Si Si Si O Si O Si O O O O O Si Si Si O O O O O O O Hf O O Hf Hf O Hf O Hf O O Hf O O O Hf O O Hf O Hf O O Hf O O O O Hf O O O Hf Hf O O O Hf O Hf O Hf O O O Hf O Hf O Hf O O O Hf O O Hf O O Hf O Hf O O O Hf O O O Be O O O O Sc Be O Be Sc O O Be Be O Be", "tags": "01110110100100100000110011110000010110001101001101000110001101001101100012212112121121211212222111121122221221122221211121122112121112212211212211111111111111111", "positions_angstrom": [[3.617, 1.126, 7.443], [0.473, 0.893, 11.831], [7.717, 2.942, 10.736], [8.169, 1.442, 10.289], [2.63, 7.328, 5.617], [8.41, 7.013, 12.475], [2.66, 3.124, 11.296], [6.095, 4.151, 5.854], [3.519, 0.424, 13.127], [1.507, 3.139, 6.239], [9.418, 0.23, 6.071], [1.843, 7.554, 10.157], [2.141, 4.634, 6.0], [0.182, 6.115, 6.063], [6.17, 3.024, 10.239], [10.441, 2.784, 5.907], [6.279, 2.517, 6.044], [1.749, 6.162, 6.393], [7.219, 9.412, 6.922], [8.988, 1.961, 7.993], [5.504, 9.313, 13.894], [8.297, 6.671, 10.892], [2.459, 2.173, 5.343], [8.832, 9.543, 7.023], [7.144, 4.254, 16.864], [4.444, 8.546, 11.105], [9.846, 1.552, 12.822], [1.487, 4.085, 16.614], [9.32, 8.074, 6.627], [2.61, 7.685, 8.712], [4.846, 8.746, 6.384], [6.202, 2.205, 7.643], [6.778, 5.261, 6.844], [3.919, 9.804, 14.134], [9.443, 6.507, 6.999], [0.13, 1.021, 10.214], [8.612, 4.129, 10.051], [1.699, 2.822, 7.834], [9.465, 6.393, 8.63], [7.808, 2.2, 5.592], [1.558, 6.182, 11.07], [5.643, 6.427, 11.064], [3.26, 8.761, 6.16], [0.109, 5.576, 10.794], [5.09, 1.649, 5.327], [9.194, 1.832, 6.369], [2.849, 2.074, 10.056], [7.116, 9.583, 13.564], [9.324, 9.931, 8.522], [9.717, 7.817, 12.847], [3.969, 6.852, 9.026], [2.619, 8.9, 7.638], [6.53, 4.688, 8.344], [3.295, 8.314, 13.883], [0.692, 4.847, 15.294], [3.077, 2.262, 8.47], [6.088, 8.315, 7.29], [6.265, 6.781, 6.799], [9.195, 5.65, 10.041], [2.397, 4.723, 11.01], [3.602, 1.123, 5.813], [7.149, 8.148, 12.678], [8.343, 5.433, 6.5], [1.749, 6.509, 8.0], [1.658, 2.081, 12.171], [1.615, 6.96, 12.504], [5.746, 3.326, 8.721], [9.308, 0.931, 9.248], [5.097, 7.512, 9.997], [5.972, 8.356, 8.922], [3.092, 10.142, 5.31], [4.138, 3.494, 8.571], [1.523, 7.768, 16.8], [0.366, 7.724, 20.386], [0.414, 9.475, 22.341], [9.172, 7.947, 17.258], [1.78, 9.474, 20.866], [6.658, 0.68, 16.656], [0.355, 3.783, 14.189], [7.029, 2.467, 20.885], [0.28, 7.568, 18.302], [5.618, 0.722, 20.396], [4.314, 4.158, 14.196], [6.15, 3.995, 14.14], [9.621, 4.218, 21.977], [0.827, 9.889, 12.217], [8.473, 9.471, 22.406], [0.208, 4.286, 18.285], [4.34, 2.3, 17.931], [8.14, 4.217, 20.598], [8.619, 2.301, 14.763], [7.029, 5.968, 20.884], [3.216, 9.472, 22.401], [8.475, 5.971, 22.406], [1.78, 2.473, 20.864], [4.354, 5.838, 18.438], [5.384, 7.642, 18.257], [4.202, 9.632, 18.441], [3.778, 10.286, 15.672], [7.032, 9.469, 20.88], [1.235, 9.482, 18.713], [6.791, 9.426, 18.698], [5.659, 2.467, 22.357], [5.613, 4.216, 20.398], [1.779, 5.974, 20.866], [2.895, 7.724, 20.582], [4.16, 4.334, 16.356], [8.143, 7.719, 20.593], [9.619, 7.72, 21.976], [5.546, 4.174, 18.119], [6.808, 5.98, 18.755], [5.615, 7.713, 20.398], [8.474, 2.467, 22.41], [9.621, 0.72, 21.975], [5.66, 5.965, 22.357], [2.758, 9.349, 17.079], [0.364, 4.222, 20.385], [5.571, 0.715, 18.319], [3.086, 2.491, 14.755], [7.998, 9.319, 14.866], [0.416, 2.473, 22.342], [5.065, 7.533, 12.665], [6.746, 2.43, 18.76], [4.362, 4.221, 21.978], [5.658, 9.469, 22.347], [2.798, 2.508, 16.679], [1.56, 2.599, 18.729], [2.897, 0.721, 20.58], [9.939, 5.328, 16.243], [4.362, 7.72, 21.978], [4.009, 7.715, 16.785], [9.237, 0.239, 17.311], [0.289, 0.933, 18.264], [2.893, 4.226, 20.582], [0.415, 5.971, 22.343], [7.838, 9.416, 16.786], [0.368, 0.727, 20.384], [4.364, 0.72, 21.977], [1.703, 0.779, 16.853], [9.621, 2.684, 17.857], [8.146, 0.72, 20.59], [8.117, 6.07, 17.148], [3.217, 2.472, 22.393], [3.216, 5.974, 22.398], [7.343, 0.468, 12.897], [8.22, 1.683, 13.189], [6.725, 7.546, 16.736], [7.797, 3.097, 12.351], [1.576, 5.93, 18.666], [1.9, 5.884, 14.955], [2.923, 6.058, 16.966], [7.381, 4.319, 13.297], [9.462, 5.846, 18.672], [2.575, 6.816, 13.758], [8.019, 2.269, 16.624], [4.011, 5.988, 13.476], [7.987, 5.73, 13.347], [9.934, 2.608, 13.986], [0.564, 8.397, 12.478], [3.806, 3.101, 12.452], [3.038, 1.829, 13.276]]}, "run_times": ["melt and quench of 2 cells with the learned potential PET-MAD, 64 runs (161 atoms): 1,920 to 4,810 s each on 4 vCPUs (AMD EPYC, Intel Xeon).", "r²SCAN relaxation, 128 runs (161 atoms): 111 to 1,269 s each on 16 vCPUs (AMD EPYC, Intel Xeon).", "HSE06 single point, 4 runs (161 atoms): 605 to 812 s each on 16 vCPUs (AMD EPYC, Intel Xeon)."]}